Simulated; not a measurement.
{"formula": "NiPd2Ag", "space_group": "P4/mmm", "property": "orbital make-up of the electronic states", "method": {"name": "r²SCAN, with Löwdin's projections of the states", "program": "our DFT code", "known_error": "In our tests on 61 crystals, our DFT code and VASP agreed within 0.05 eV on a centre and 1 point on a share nine times in ten, but another choice of orbitals often changes a share by 10 to 60% of itself, and typically moves a centre by 0.1 eV, or by 0.3 for an early metal's d and 0.7 for a metal's p."}, "notes": ["Our DFT code projects the states on free atoms' orbitals, made orthogonal by Löwdin's method, and our own script averages over energy, so counts and shares are approximate.", "A shell's centre is the mean energy of the middle 80% of its filled states, over all its element's atoms, and its marks are the means around their 10% and 90% points. Its count includes its share of the bonds, so a formally empty shell has one too.", "Energies are from the Fermi level, and states are counted down to −12 eV. A shell may have gaps between its marks, so its centre is a mean and needn't be a level. Weight in a distant band can pull a mark far out, and the centre too.", "Densities of states are of both spins, and are converged to about 5%, except beside narrow peaks and in dips. Those at the Fermi level are averaged over about 0.1 eV, so beside a steep edge they take in its tail.", "The rest of the states lies in shells that aren't named, such as most elements' outer s, or in no orbital, as between the atoms. Most metals' empty p shells aren't projected on, so their neighbours' counts and shares take in part of that weight.", "The remaining notes are on the crystal's structure and ground state.", "r²SCAN can give a metal moments that are too large, or that the real one lacks, and can choose the wrong order."], "caution": "The crystal's structure or ground state is in some doubt; see the notes after the results.", "values": {"filled_shells": {"Ni 3d": {"electrons_per_atom": 8.7, "centre_eV": -2.13, "lower_mark_eV": -4.2, "upper_mark_eV": -0.6}, "Pd 4d": {"electrons_per_atom": 9.4, "centre_eV": -2.72, "lower_mark_eV": -4.9, "upper_mark_eV": -1.0}, "Ag 4d": {"electrons_per_atom": 9.8, "centre_eV": -4.43, "lower_mark_eV": -5.7, "upper_mark_eV": -2.5}}, "states_at_the_fermi_level_per_eV_per_atom": 0.61, "mean_states_per_eV_per_atom_in_ranges_from_the_fermi_level": {"−1.5 to 0 eV": 1.45, "−0.3 to 0 eV": 0.67, "0 to 0.3 eV": 0.81, "0 to 1.5 eV": 0.45}, "shares_at_the_fermi_level_percent": {"Ni 3d": 47, "Pd 4d": 31, "Ag 4d": 2, "the rest": 20}, "states_at_the_fermi_level_per_eV_per_atom_of_its_element": {"Ni 3d": 1.14, "Pd 4d": 0.38, "Ag 4d": 0.058}}, "structure": {"cell": {"a": 2.803, "c": 7.379}, "sites": [["Ni", "1a", 0, 0, 0], ["Pd", "2h", 0.5, 0.5, 0.2208], ["Ag", "1b", 0, 0, 0.5]], "relaxed_in": "r²SCAN", "starting_structure": "a calculated one from the Alexandria database"}, "ground_state": {"method": "r²SCAN", "program": "our DFT code", "energy_above_hull_meV_per_atom": 28, "magnetic_order": "antiferromagnetic", "kind_of_order_is_decided_in_this_method": false}, "notes_on_the_results": {"notes": ["Within 1.5 eV of the Fermi level the density of states, per eV and atom and averaged over about 0.1 eV, is highest (2.58) at the lower end of that range. Within 1.5 eV of the Fermi level it is lowest (0.22) at +1.40 eV.", "The remaining notes are on the crystal's structure and ground state.", "The magnetic order is undecided, since the lowest states are too close to rank with confidence."]}, "run_times": {"this_property": ["Our DFT code, r²SCAN single point with density of states (8 atoms, 507 k-points, 2,645-point k-mesh for the density of states, spin-polarised): 24 s on 16 vCPUs (AMD EPYC)."]}}